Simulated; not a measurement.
{"material": "A free film of monoclinic (P2₁/c) Hf0.5Zr0.5O2 with (-101) faces, 8 layers of cations thick, at its crystal's own lattice, with 5 × (H2O taken up) on each face of the cell", "series": ["A free film of monoclinic (P2₁/c) Hf0.5Zr0.5O2 with (-101) faces, 8 layers of cations thick, at its crystal's own lattice, with both faces ended alike. What changes is the ending.", "A free film of a compound in the phase monoclinic (P2₁/c) with (-101) faces, 8 layers of cations thick, at its crystal's own lattice, with 5 × (H2O taken up) on each face of the cell. What changes is the compound.", "A free film of Hf0.5Zr0.5O2 with faces that come from the fluorite cube's {110}, 8 layers of cations thick, at its crystal's own lattice, with 5 × (H2O taken up) on each face of the cell. What changes is the phase and its face.", "A free film of monoclinic (P2₁/c) Hf0.5Zr0.5O2 with (-101) faces, 8 layers of cations thick, at its crystal's own lattice, with n × (H2O taken up) on each face of the cell. What changes is the number n."], "method": "Plane-wave PAW DFT in VASP 6.6.1, with static nuclei and a 600 eV cutoff, on a neutral periodic film of Zr8Hf8O42H20 with 14 Å of vacuum and a dipole correction. It was cut from the crystal's r²SCAN+rVV10 structure (indexed on a cell of 5.107, 5.209 and 5.268 Å at 90.0°, 99.2° and 90.0°), with a face of 5.209 × 6.726 Å at 90.0°. Hf and Zr fill alternate planes, which cross the film. Energies are on a 2×1 k-mesh that is shifted off Γ. Levels are on a 2×2 one with Γ, which can miss a band's edge, and so are HSE06's energies, as differences from r²SCAN+rVV10's. One-shot HSE06 is HSE06's energy and levels on r²SCAN+rVV10's orbitals, without self-consistency. There is no vibrational energy, substrate or electrode. The learned potential PET-MAD, with an electrostatic term of ours, relaxed 1215 arrangements of a face on 2 cuts of the crystal, with the inside held, and then 64 whole films. It also relaxed 17 starts made from the forms that like films take at another thickness or strain, in a smaller cell or in a like compound, or from its own with Hf and Zr exchanged. This film comes from such a start. With steps from PET-MAD, r²SCAN+rVV10 relaxed 15 structures, and this is the lowest that keeps the phase. The others ended +0.05, +0.19, +0.20, +0.21, +0.24, +0.26, +0.28, +0.29, +0.30, +0.32, +0.33, +0.34, +0.34 and +0.37 eV from it. No larger cell was searched, and no other phase unless this film or a like one fell into it. Every atom was free, with no symmetry. The other functionals' values are single points on that structure and on its crystal's. By our own marks, a film keeps its phase if at most a twentieth of its middle layers' bonds break, as few are new, and as vectors they lie within 0.42 Å of the crystal's on average. A bond that moves by over 1.2 Å counts as broken.", "known_errors": ["r²SCAN+rVV10's adsorption energies of water, with no vibrations, against 10 heats measured on oxides' powders: 39% off on average (our mark is 25%), and 10 are too large in size; the changes between them are 59% off (mark 50%), and 26 of 33 go the right way. This missed our marks.", "r²SCAN+rVV10's adsorption energies of water and ammonia, with no vibrations, against 6 from thermal desorption off single faces of TiO2 and MgO: 24% off on average (our mark is 25%), and 5 are too large in size; the changes between them are 40% off (mark 50%), and 6 of 6 go the right way. This met our marks.", "r²SCAN+rVV10's surface energies with water, against 7 measured on powders: 62% off on average (our mark is 25%), and 0 are too large in size; the changes between them are 92% off (mark 50%), and 13 of 17 go the right way. This missed our marks.", "The crystals' ionisation energies in HSE06, one-shot or self-consistent, against 9 from photoemission on oxides and GaN: 7% off on average (our mark is 10%), and 3 are too large in size; the changes between them are 71% off (mark 50%), and 24 of 27 go the right way. This missed our marks.", "A search with twice the effort, from another seed, found a lower form, by over 0.02 J/m², in 3 of 34 films with an ending or moved ions that keep their phase. The largest gain was 0.09 J/m², or 8% of their mean surface energy.", "The records give the forms so found, but a film with no such start may have missed as much.", "With hydrogen on the faces, the levels depend on which of several nearly tied arrangements is lowest. In 33 of our first 94 watered films with several forms, those within 0.1 eV of each other differed by over 0.5 eV in the vacuum's step, and by up to 1.9 eV, or 30% of an ionisation energy.", "In PBEsol, Quantum ESPRESSO's energies for each area differ from VASP's by 1.1% on average, in 82 of our bare films.", "On average over the 306 of our bare Hf0.5Zr0.5O2 films that had both, one-shot HSE06 differs from self-consistent HSE06 by 0.2% in the energy for each area, +0.05 eV (+0.6%) in the ionisation energy and +0.13 eV (+2.4%) in the gap."], "doubts": ["Some of these results are doubtful; see the notes after them."], "thickness_at_the_crystal's_density_nm": 1.58, "r²SCAN+rVV10_phase": "Of the 76 bonds that its middle has as cut, it has broken 0, and it has made 0 new. As vectors they lie 0.04 Å from the crystal's. The coordination there is 6.7. So it keeps its phase.", "energies": {"about": "The film's energy over that of its crystal and the gases, for the area of its two faces, so it's their mean. The cell takes up 10 H2O, as free molecules at 0 K.", "surface_energy_J_per_m2": {"r²SCAN+rVV10": -0.973, "r²SCAN": -0.904, "PBEsol": -1.016, "LDA": -1.655, "one-shot HSE06": -0.66}, "the_compound's_usual_phase": "monoclinic (P2₁/c)", "the_film's_energy_over_that_phase's_crystal_and_the_gases_meV_per_cation": {"r²SCAN+rVV10": -265.9, "r²SCAN": -247.2, "PBEsol": -277.8, "LDA": -452.3, "one-shot HSE06": -180.4}, "coverage": "14.27 × (H2O taken up) per nm²", "energy_of_the_change_from_the_bare_film_eV": {"for": "each (H2O taken up)", "r²SCAN+rVV10": -1.18, "r²SCAN": -1.064, "PBEsol": -1.058, "LDA": -1.414, "one-shot HSE06": -0.907, "methods_agree_on_the_sign": "yes"}}, "r²SCAN+rVV10_stress": {"about": "The film's stress beyond its crystal's, as the mean of its two faces. It's positive where a face would shrink, and x is along the cell's first axis.", "surface_stress_N_per_m": {"xx": -0.55, "yy": 0.47, "xy": -0.31}}, "levels_eV": {"the_top's_vacuum_over_the_bottom's": {"r²SCAN+rVV10": 0.12, "r²SCAN": 0.12, "PBEsol": 0.11, "LDA": 0.09}, "about_the_edges": "Against the vacuum beside each face. The film's own edges are its last filled and first empty levels, wherever in the film they lie. The crystal's edges are those of the bulk, placed by the mean potential at the middle layers' cations, so they leave out surface states and confinement.", "the_film's_own_edges": {"r²SCAN+rVV10": {"top": {"ionisation_energy": 6.89, "electron_affinity": 2.58}, "bottom": {"ionisation_energy": 6.78, "electron_affinity": 2.46}, "gap": 4.32}, "one-shot HSE06": {"top": {"ionisation_energy": 7.65, "electron_affinity": 2.12}, "bottom": {"ionisation_energy": 7.54, "electron_affinity": 2.01}, "gap": 5.53}}, "the_crystal's_edges": {"r²SCAN+rVV10": {"top": {"ionisation_energy": 6.9, "electron_affinity": 2.63}, "bottom": {"ionisation_energy": 6.78, "electron_affinity": 2.52}, "gap": 4.27}, "one-shot HSE06": {"top": {"ionisation_energy": 7.63, "electron_affinity": 2.19}, "bottom": {"ionisation_energy": 7.52, "electron_affinity": 2.07}, "gap": 5.45}}, "change_in_the_crystal's_ionisation_energy_from_the_bare_film_as_the_faces'_mean": {"r²SCAN+rVV10": 0.14, "one-shot HSE06": 0.14, "methods_agree_on_the_sign": "yes"}}, "r²SCAN+rVV10_structure": {"about": "Coordinations are Hoppe's effective ones, with their weighted bond lengths. An anion's charge is Bader's, with its hydrogens'. A face's anions are those down to 1.2 Å under its outer layer of cations.", "space_group_within_0.05_A": "P1", "its_cut_leaves_two_like_faces": true, "the_crystal": {"coordination": 6.7, "bond_A": 2.134, "bader_charge_e": 2.66, "anions": ["4 O on 3 cations at 2.09 Å, -1.31 e", "4 O on 4 cations at 2.20 Å, -1.36 e"]}, "layers_of_cations_from_the_top": {"coordination": [6.9, 6.8, 6.7, 6.7, 6.8, 6.7, 6.8, 6.6], "bond_A": [2.131, 2.141, 2.128, 2.141, 2.127, 2.14, 2.126, 2.14], "bader_charge_e": [2.69, 2.67, 2.65, 2.68, 2.65, 2.67, 2.65, 2.68]}, "each_face's_anions_and_any_foreign_ones_inside": {"top": ["2 O on 4 cations at 2.20 Å, -1.35 e", "2 OH on 1 cation at 2.07 Å, -0.68 e", "4 OH on 2 cations at 2.13 Å, -0.67 e", "2 OH2 on 0 cations, -0.00 e"], "bottom": ["1 O on 2 cations at 1.99 Å, -1.24 e", "2 O on 4 cations at 2.20 Å, -1.35 e", "1 OH on 1 cation at 2.11 Å, -0.69 e", "3 OH on 2 cations at 2.17 Å, -0.69 e", "2 OH2 on 0 cations, -0.00 e", "1 OH2 on 1 cation at 2.23 Å, -0.00 e"]}, "cell_A": [[5.209, 0.0, 0.0], [0.0, 6.726, 0.0], [0.0, 0.0, 34.9]], "fractional_positions": {"H": "0.9799 0.1541 0.7994; 0.4794 0.1064 0.7965; 0.2970 0.9371 0.7822; 0.3667 0.5614 0.7774; 0.8123 0.0102 0.7761; 0.6182 0.7553 0.7570; 0.7650 0.3090 0.7527; 0.2578 0.2476 0.7455; 0.7051 0.9849 0.7217; 0.1073 0.0296 0.7087; 0.1662 0.7597 0.3000; 0.8149 0.7519 0.2840; 0.6983 0.4922 0.2529; 0.1953 0.5434 0.2410; 0.4125 0.0585 0.2385; 0.2184 0.8688 0.2340; 0.7973 0.0417 0.2145; 0.0033 0.6098 0.2085; 0.6616 0.3665 0.2058; 0.4872 0.5553 0.2006", "O": "0.8074 0.1441 0.7888; 0.3056 0.0805 0.7873; 0.2878 0.6741 0.7652; 0.7865 0.8112 0.7509; 0.7352 0.4158 0.7336; 0.2274 0.3272 0.7225; 0.1507 0.8969 0.7001; 0.6423 0.0612 0.6989; 0.7394 0.6412 0.6753; 0.2567 0.5784 0.6694; 0.3402 0.1590 0.6454; 0.8348 0.3169 0.6416; 0.7588 0.9040 0.6183; 0.2410 0.8330 0.6105; 0.1578 0.4148 0.5885; 0.6567 0.5810 0.5849; 0.7440 0.1617 0.5620; 0.2602 0.0915 0.5548; 0.3373 0.6776 0.5317; 0.8369 0.8365 0.5276; 0.7600 0.4243 0.5049; 0.2439 0.3528 0.4976; 0.1600 0.9341 0.4750; 0.6607 0.1006 0.4712; 0.7448 0.6809 0.4483; 0.2608 0.6099 0.4413; 0.3358 0.1966 0.4189; 0.8324 0.3577 0.4132; 0.7643 0.9468 0.3917; 0.2491 0.8723 0.3841; 0.1664 0.4533 0.3618; 0.6709 0.6254 0.3553; 0.7503 0.1964 0.3330; 0.2598 0.1247 0.3280; 0.3436 0.7251 0.3053; 0.8381 0.8784 0.2971; 0.7572 0.4609 0.2789; 0.2533 0.3727 0.2720; 0.2334 0.0109 0.2419; 0.7287 0.1383 0.2321; 0.1710 0.6409 0.2194; 0.6655 0.5113 0.2023", "Hf": "0.0323 0.6141 0.7220; 0.5390 0.3517 0.6815; 0.0424 0.1283 0.6078; 0.5425 0.8694 0.5655; 0.0430 0.6452 0.4935; 0.5432 0.3892 0.4524; 0.0474 0.1678 0.3801; 0.5492 0.9149 0.3404", "Zr": "0.4605 0.8634 0.6618; 0.9569 0.6060 0.6229; 0.4593 0.3856 0.5506; 0.9600 0.1287 0.5093; 0.4593 0.9050 0.4374; 0.9589 0.6467 0.3947; 0.4536 0.4215 0.3209; 0.9709 0.1839 0.2799"}}, "notes_on_the_results": {"doubts": ["It lies on another cut of the crystal than the one that breaks the fewest bonds, on which it ended higher or left its phase. Its cut leaves part of a rumpled layer on each face, so each of its layers here joins parts of two. Like films may lie on either cut, and a difference between them can be mainly due to that.", "The bare film that its change counts from lies on another cut of the crystal, so that change includes rearranging the film from one cut to the other.", "Some of its molecules are on no cation, and can turn at little cost, so its levels and the vacuum's step are those of just one of many nearly tied arrangements."]}, "run_times": ["a crystal's r²SCAN+rVV10 relaxation in VASP, with steps from PET-MAD (12 atoms): 255 s on 16 vCPUs (AMD EPYC).", "a search of the faces with the learned potential PET-MAD, 6 runs (48 to 78 atoms): 167 to 882 s each on 16 vCPUs (AMD EPYC, Intel Xeon).", "a film's r²SCAN+rVV10 relaxation in VASP, with steps from PET-MAD, 21 runs (48 to 78 atoms): 436 to 2,283 s each on 16 vCPUs (AMD EPYC, Intel Xeon).", "relaxations with the learned potential PET-MAD, 5 runs (48 to 78 atoms): 52 to 82 s each on 8 vCPUs (AMD EPYC, Intel Xeon).", "a film's single points in VASP, in r²SCAN+rVV10, r²SCAN, PBEsol and the LDA, with Bader's charges by critic2, 2 runs (48 to 78 atoms): 437 to 825 s each on 16 vCPUs (Intel Xeon).", "a film's one-shot HSE06 single point in VASP, after one in r²SCAN+rVV10, 2 runs (48 to 78 atoms): 672 to 1,130 s each on 16 vCPUs (AMD EPYC, Intel Xeon).", "a crystal's single points in VASP, in r²SCAN+rVV10, r²SCAN, PBEsol and the LDA, with Bader's charges by critic2 (12 atoms): 119 s on 8 vCPUs (Intel Xeon).", "a crystal's one-shot HSE06 single point in VASP, after one in r²SCAN+rVV10, 2 runs (12 atoms): 100 to 210 s each on 8 vCPUs (AMD EPYC, Intel Xeon).", "a crystal's single points in VASP, in r²SCAN+rVV10, r²SCAN, PBEsol and the LDA, with Bader's charges by critic2 (12 atoms): 322 s on 16 vCPUs (AMD EPYC).", "a film's HSE06 single point in VASP, after one in r²SCAN+rVV10 (48 atoms): 4,838 s on 32 vCPUs (Intel Xeon).", "a crystal's HSE06 single point in VASP, after one in r²SCAN+rVV10 (12 atoms): 904 s on 16 vCPUs (AMD EPYC).", "a molecule's r²SCAN+rVV10 relaxation in VASP, and its single points in the other functionals (3 atoms): 457 s on 16 vCPUs (AMD EPYC)."]}